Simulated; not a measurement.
{"formula": "Ba2Ti4O9F2", "space_group": "C2/m", "property": "lattice thermal conductivity", "of": {"temperature_K": 600}, "method": {"name": "the phonons' Boltzmann equation with three-phonon, four-phonon and isotope scattering, and wave-like tunnelling between branches, on forces from r²SCAN", "program": "The DFT code, phono3py 4.13 and FourPhonon 1.3, with our own scripts for the force constants", "known_error": "In our tests near 300 K, some in PBEsol, crystals that were too anharmonic for this method or had imaginary modes came out at 0.3 to 4 times the measured value."}, "notes": ["The crystal is taken as perfectly ordered, and any mixing of its elements on one kind of site, as in a solid solution, would usually lower the conductivity, and greatly if their masses differ widely.", "An element's sites are numbered in the order in which the structure lists them.", "Wavevectors q are in the reciprocal axes of the conventional cell.", "The remaining notes are on the crystal's structure and ground state.", "The gap in r²SCAN is typically 20 to 30% too narrow, by our tests."], "caution": "Some of these results are doubtful; see the notes after them.", "values": {"conductivity_W_per_m_K": null}, "structure": {"cell": {"a": 14.779, "b": 3.906, "c": 10.372, "beta": 133.64}, "sites": [["Ba", "4i", 0.4267, 0, 0.1461], ["Ti", "4i", 0.1182, 0, 0.5467], ["Ti", "4i", 0.1665, 0, 0.2333], ["O", "2a", 0, 0, 0], ["O", "4i", 0.0618, 0, 0.6602], ["O", "4i", 0.1194, 0, 0.35], ["O", "4i", 0.3045, 0, 0.7565], ["O", "4i", 0.3536, 0, 0.4359], ["F", "4i", 0.2154, 0, 0.0759]], "relaxed_in": "r²SCAN", "starting_structure": "a guess, made by putting other elements into another crystal's structure, and relaxing or resizing it with learned potentials"}, "ground_state": {"method": "r²SCAN", "program": "dft", "energy_above_hull_meV_per_atom": 2, "magnetic_order": "none"}, "notes_on_the_results": {"notes": ["The conductivity isn't settled, since at 600 K the calculated widths of its phonons are on average 8.2% of their frequencies, and we trust this perturbation theory only up to 8%. The fitted force constants give no imaginary phonon.", "The solution itself came to 2.21 W/(m K), as a mean over directions. That and the figures below may be far off, and count as no values. In our tests, crystals that were too anharmonic mostly came out at 0.4 to 0.9 times their measured conductivities, but CuI at 4 times. The force constants were fitted to the forces in 82 randomly displaced supercells, with Born charges found by perturbation theory with r²SCAN.", "By direction, the solution came to 1.89 W/(m K) along a, 2.75 along b and 1.85 along c, and its principal values are 1.84, 2.03 and 2.75. The lowest lies 15° from c.", "The heat capacity is 3.03 MJ/(m³ K). In displacements as large as classical thermal motion's, the cubic forces are 20% of the harmonic ones. The strongest bonds set that figure, which says little of a loosely held atom. Over all the modes, most of which carry little heat, the phonons' widths are on average 8.2% of their frequencies. Four-phonon collisions make 12% of the scattering of those that carry the heat.", "Half of the heat is carried by phonons below 61 cm⁻¹, and nine tenths below 352, in a spectrum that reaches 909. Half is carried by free paths of over 8.7 nm, in modes that hold 0.52% of the heat capacity. Half is carried by phonons that are faster than 3.0 km/s, and half by those that live longer than 3.1 ps. These medians follow whichever modes still carry the heat, so more scattering can raise them.", "By frequency, in steps of 50 cm⁻¹ from zero, the shares of the heat are 38, 26, 9, 6, 4, 3, 4, 3, 2 and 1%, with 4% above 500. By branch, counted from the lowest at each wavevector, the first 6 carry 22, 26, 13, 2, 2 and 3%, and the other 45 together 32%.", "These are the 8 modes with the largest shares of the heat on this mesh of 450 wavevectors, each with its number of equivalent wavevectors, its frequency, speed and lifetime, and their joint share: branch 1 at q = (0, 1/15, 0), ×2, 21 cm⁻¹, 3.6 km/s, 41 ps, 4.4%; branch 2 at q = (1/3, 0, −1/5), ×2, 28 cm⁻¹, 3.5 km/s, 23 ps, 3.5%; branch 2 at q = (0, 1/15, 0), ×2, 26 cm⁻¹, 4.4 km/s, 21 ps, 3.3%; branch 3 at q = (0, 0, 1/5), ×2, 50 cm⁻¹, 5.0 km/s, 8.6 ps, 3.1%; branch 2 at q = (1/3, 1/15, −1/5), ×4, 36 cm⁻¹, 3.8 km/s, 10 ps, 2.9%; branch 1 at q = (1/3, 0, −1/5), ×2, 26 cm⁻¹, 3.5 km/s, 15 ps, 2.4%; branch 2 at q = (0, 0, 1/5), ×2, 39 cm⁻¹, 4.1 km/s, 8.8 ps, 2.2%; branch 3 at q = (1/3, 1/15, −1/5), ×4, 61 cm⁻¹, 5.4 km/s, 3.5 ps, 2.1%. The modes nearest Γ also stand for the longer waves that the mesh misses, so their shares, and those of the lowest frequencies, depend on the mesh.", "It would be 9% higher without four-phonon scattering, the same with one isotope of each element, and 1% lower by relaxation times, which treat every collision as resisting the flow. Tunnelling between modes gives 41% of it, or 0.90 W/(m K), which is left out of the shares of the heat above. Our own correction for the longest sound waves, which phono3py's mesh samples poorly, gives 9% of the conductivity. In grains of 100 nm, whose walls scatter every phonon, it is 1.98 W/(m K), or 90% as much. That includes 0.90 W/(m K) of tunnelling, which was calculated again with the walls' scattering added to the modes' widths. Of the heat in those grains, tunnelling aside, half is carried below 71 cm⁻¹ and nine tenths below 373, and the lowest three branches carry 54%. With tunnelling, the conductivity within such a grain is 1.71 W/(m K) along a, 2.47 along b and 1.64 along c. Tunnelling isn't calculated again for the mean values without four-phonon scattering and with one isotope of each element, but is held at 0.90 W/(m K).", "By the fitted force constants, the lowest optical mode at Γ is 85 cm⁻¹, moving the atoms mostly along c, with 95% of its kinetic energy on Ba; and the lowest mode of the waves that double the cell, at the zone-boundary point q = (1, 0, 0), is 60 cm⁻¹, moving the atoms mostly along c, with 77% of its kinetic energy on Ba and 18% on Ti (13% on Ti1). A mode can be low because its atoms are heavy, so these shares needn't show which atom is held most loosely.", "At 600 K its phonons are strongly damped. Heat then also shifts their frequencies, which is left out, and can change the value by a third or more.", "A separate calculation of its harmonic spectrum, by frozen waves, found no imaginary mode at its own wavevectors."]}, "run_times": {"this_property": ["Drawing of randomly displaced supercells: 3 s on 4 vCPUs (AMD EPYC).", "r²SCAN single point, 38 runs: from 16 s to 38 s (both of those: 51 atoms, 2×2×2 k-mesh) on 4 vCPUs (AMD EPYC), summing to 16 min.", "r²SCAN single point, 48 runs: from 8 s (68 atoms, 2×2×2 k-mesh) to 22 s (85 atoms, 2×2×2 k-mesh) on 16 vCPUs, summing to 11 min.", "r²SCAN DFPT permittivity and Born charges with their ground state (17 atoms, 48 k-points, further k-points of its own for the field's response): 14 s on 16 vCPUs (AMD EPYC).", "phono3py and FourPhonon, phonon Boltzmann transport with three-phonon scattering and randomly sampled four-phonon processes, after a fit of force constants to given forces (17 atoms, 450 three-phonon q-points): 6.3 min on 16 vCPUs (AMD EPYC).", "Together these used 5.7 vCPU-hours."]}}